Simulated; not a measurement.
{"formula": "GdAu2In", "space_group": "Fm-3m", "property": "altermagnetism and spin splitting", "method": {"name": "r²SCAN", "program": "dft", "known_error": "Its classing of a given order agreed with a second analysis for all 137 antiferromagnets in our tests, so it is as sure as the calculated order and structure."}, "notes": ["These values belong to the calculated collinear order, which may well not be the real one, and another order would have others.", "In the calculated order, spins are opposed in half of the Gd–Gd pairs at 4.95 Å and in all at 7.00 Å. The real crystal's pattern can be another.", "The values leave out spin–orbit coupling.", "The remaining notes are on the crystal's structure and ground state.", "r²SCAN can choose the wrong magnetic order in a metal."], "caution": "The crystal's structure or ground state is in some doubt; see the notes after the results.", "structure": {"cell": {"a": 6.996}, "sites": [["Gd", "4a", 0, 0, 0], ["Au", "8c", 0.25, 0.25, 0.25], ["In", "4b", 0.5, 0.5, 0.5]], "relaxed_in": "r²SCAN", "starting_structure": "a measured one from the Crystallography Open Database"}, "values": {"is_altermagnet": false, "largest_spin_moment_within_a_sphere_μB": 7.08}, "ground_state": {"method": "r²SCAN", "program": "dft", "energy_above_hull_meV_per_atom": 0, "magnetic_order": "antiferromagnetic", "kind_of_order_is_decided_in_this_method": false}, "notes_on_the_results": {"notes": ["It isn't an altermagnet, since a translation takes one spin's atoms to the other's, which makes the two spins' bands the same at every k-point. None of the orders that were searched is one.", "The remaining notes are on the crystal's structure and ground state.", "The magnetic order is undecided, since the lowest states are too close to rank with confidence."]}}